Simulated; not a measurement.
{"series": "GaN with 8 X on cation sites and 8 Si on cation sites, in a cell of 48 formula units, as a film at 0% strain", "what_changes": "the element X", "about": "These values are gathered from the members' own records, and the series may have further members that aren't given here. A pair of members is compared in the methods that have both. The methods disagree on it if two put it in opposite orders, each by more than any stated margin, and it's otherwise too close to tell if one is within that margin. Signs are counted likewise. A percentage is null where the mean size is within the margin. Agreement between methods doesn't show that they're right.", "quantities": [{"quantity": "the wurtzite phase's gap, in eV", "methods_and_checks": ["DFT, from structures that the learned potential PET-MAD proposed. Each semilocal functional has its own relaxations, and any other method is a single point on those of r²SCAN+rVV10. A film is a bulk cell, strained from its own composition's stress-free wurtzite phase. The gap counts a defect's level. The nearest checks against measurements follow. The HSE06 gap, against AlScN, AlBN, AlYN and ZnMgO films: 12% off on 13 values (mark 10%); the changes are 39% off; 7 of 8 go the right way. This missed our marks."], "members": [{"member": "Mg", "r²SCAN+rVV10": 2.13, "r²SCAN": 2.13, "PBEsol": 1.62, "LDA": 1.84, "HSE06": 3.03}, {"member": "Ca", "r²SCAN+rVV10": 1.79, "r²SCAN": 1.78, "PBEsol": 1.37, "LDA": 1.58, "HSE06": 2.65}, {"member": "Zn", "r²SCAN+rVV10": 1.73, "r²SCAN": 1.74, "PBEsol": 1.29, "LDA": 1.5, "HSE06": 2.69}], "agreement": {"margin": 0.03, "all methods": {"on_each_member's_sign": {"agree": 3, "disagree": 0}, "on_each_pair's_order": {"agree": 2, "disagree": 1}}, "r²SCAN against r²SCAN+rVV10": {"on_each_member's_sign": {"agree": 3, "disagree": 0}, "on_each_pair's_order": {"agree": 3, "disagree": 0}, "mean_difference": 0.0, "mean_absolute_difference_as_percent_of_the_mean_size": 0.4, "mean_absolute_difference_in_changes_between_members_as_percent_of_their_mean_size": 5.0}, "PBEsol against r²SCAN+rVV10": {"on_each_member's_sign": {"agree": 3, "disagree": 0}, "on_each_pair's_order": {"agree": 3, "disagree": 0}, "mean_difference": -0.457, "mean_absolute_difference_as_percent_of_the_mean_size": 24.2, "mean_absolute_difference_in_changes_between_members_as_percent_of_their_mean_size": 22.5}, "LDA against r²SCAN+rVV10": {"on_each_member's_sign": {"agree": 3, "disagree": 0}, "on_each_pair's_order": {"agree": 3, "disagree": 0}, "mean_difference": -0.243, "mean_absolute_difference_as_percent_of_the_mean_size": 12.9, "mean_absolute_difference_in_changes_between_members_as_percent_of_their_mean_size": 20.0}, "HSE06 against r²SCAN+rVV10": {"on_each_member's_sign": {"agree": 3, "disagree": 0}, "on_each_pair's_order": {"agree": 2, "disagree": 1}, "mean_difference": 0.907, "mean_absolute_difference_as_percent_of_the_mean_size": 48.1, "mean_absolute_difference_in_changes_between_members_as_percent_of_their_mean_size": 25.0}}}, {"quantity": "the barrier to uniform reversal by the layered hexagonal structure, in meV per formula unit", "methods_and_checks": ["DFT, from structures that the learned potential PET-MAD proposed. Each semilocal functional has its own relaxations, and any other method is a single point on those of r²SCAN+rVV10. A film is a bulk cell, strained from its own composition's stress-free wurtzite phase. A barrier is its top over the starting state, so it leaves out the larger climb from any lower structure on the way. Barriers have no measured values. The nearest checks against measurements follow, for r²SCAN+rVV10. The steepest slope of a uniform reversal's energy against its polarisation, in stress-free cells, against alloy films' coercive fields: 4.0 times as large on 9 values (mark 50%). This missed our marks. In clamped AlScN it's 6 times. Films switch by nuclei and moving walls. That slope's relative changes, against those of coercive fields: the changes are 39% off; 12 of 14 go the right way. This met our marks."], "members": [{"member": "Mg", "r²SCAN+rVV10": 526.7, "r²SCAN": 522.7, "PBEsol": 498.3, "LDA": 517.3, "HSE06": 530.8}, {"member": "Ca", "r²SCAN+rVV10": 507.4, "r²SCAN": 502.1, "PBEsol": 474.7, "LDA": 491.7, "HSE06": 514.3}, {"member": "Zn", "r²SCAN+rVV10": 565.2, "r²SCAN": 557.2, "PBEsol": 532.8, "LDA": 557.5, "HSE06": 569.1}], "agreement": {"margin": 2.0, "all methods": {"on_each_member's_sign": {"agree": 3, "disagree": 0}, "on_each_pair's_order": {"agree": 3, "disagree": 0}}, "r²SCAN against r²SCAN+rVV10": {"on_each_member's_sign": {"agree": 3, "disagree": 0}, "on_each_pair's_order": {"agree": 3, "disagree": 0}, "mean_difference": -5.77, "mean_absolute_difference_as_percent_of_the_mean_size": 1.1, "mean_absolute_difference_in_changes_between_members_as_percent_of_their_mean_size": 6.9}, "PBEsol against r²SCAN+rVV10": {"on_each_member's_sign": {"agree": 3, "disagree": 0}, "on_each_pair's_order": {"agree": 3, "disagree": 0}, "mean_difference": -31.2, "mean_absolute_difference_as_percent_of_the_mean_size": 5.8, "mean_absolute_difference_in_changes_between_members_as_percent_of_their_mean_size": 7.4}, "LDA against r²SCAN+rVV10": {"on_each_member's_sign": {"agree": 3, "disagree": 0}, "on_each_pair's_order": {"agree": 3, "disagree": 0}, "mean_difference": -10.9, "mean_absolute_difference_as_percent_of_the_mean_size": 2.1, "mean_absolute_difference_in_changes_between_members_as_percent_of_their_mean_size": 13.8}, "HSE06 against r²SCAN+rVV10": {"on_each_member's_sign": {"agree": 3, "disagree": 0}, "on_each_pair's_order": {"agree": 3, "disagree": 0}, "mean_difference": 4.97, "mean_absolute_difference_as_percent_of_the_mean_size": 0.9, "mean_absolute_difference_in_changes_between_members_as_percent_of_their_mean_size": 5.2}}}, {"quantity": "the barrier on the lowest free path found, in meV per formula unit", "methods_and_checks": ["DFT, from structures that the learned potential PET-MAD proposed. Each semilocal functional has its own relaxations, and any other method is a single point on those of r²SCAN+rVV10. A film is a bulk cell, strained from its own composition's stress-free wurtzite phase. A barrier is its top over the starting state, so it leaves out the larger climb from any lower structure on the way. On a free path the rows of atoms needn't reverse in step, so its barrier depends on the cell's size. The main method is r²SCAN+rVV10. The other methods have only the saddle that is highest in the main one. Barriers have no measured values. The nearest checks against measurements follow, for r²SCAN+rVV10. The steepest slope of a uniform reversal's energy against its polarisation, in stress-free cells, against alloy films' coercive fields: 4.0 times as large on 9 values (mark 50%). This missed our marks. In clamped AlScN it's 6 times. Films switch by nuclei and moving walls. That slope's relative changes, against those of coercive fields: the changes are 39% off; 12 of 14 go the right way. This met our marks."], "members": [{"member": "Mg", "r²SCAN+rVV10": 101.2, "r²SCAN": 95.9, "PBEsol": 93.9, "LDA": 99.9, "HSE06": 93.8}, {"member": "Ca", "r²SCAN+rVV10": 88.6, "r²SCAN": 85.0, "PBEsol": 82.1, "LDA": 86.5, "HSE06": 84.8}, {"member": "Zn", "r²SCAN+rVV10": 114.7, "r²SCAN": 108.9, "PBEsol": 107.4, "LDA": 114.4, "HSE06": 107.0}], "agreement": {"margin": 2.0, "all methods": {"on_each_member's_sign": {"agree": 3, "disagree": 0}, "on_each_pair's_order": {"agree": 3, "disagree": 0}}, "r²SCAN against r²SCAN+rVV10": {"on_each_member's_sign": {"agree": 3, "disagree": 0}, "on_each_pair's_order": {"agree": 3, "disagree": 0}, "mean_difference": -4.9, "mean_absolute_difference_as_percent_of_the_mean_size": 4.8, "mean_absolute_difference_in_changes_between_members_as_percent_of_their_mean_size": 8.4}, "PBEsol against r²SCAN+rVV10": {"on_each_member's_sign": {"agree": 3, "disagree": 0}, "on_each_pair's_order": {"agree": 3, "disagree": 0}, "mean_difference": -7.03, "mean_absolute_difference_as_percent_of_the_mean_size": 6.9, "mean_absolute_difference_in_changes_between_members_as_percent_of_their_mean_size": 3.1}, "LDA against r²SCAN+rVV10": {"on_each_member's_sign": {"agree": 3, "disagree": 0}, "on_each_pair's_order": {"agree": 3, "disagree": 0}, "mean_difference": -1.23, "mean_absolute_difference_as_percent_of_the_mean_size": 1.2, "mean_absolute_difference_in_changes_between_members_as_percent_of_their_mean_size": 6.9}, "HSE06 against r²SCAN+rVV10": {"on_each_member's_sign": {"agree": 3, "disagree": 0}, "on_each_pair's_order": {"agree": 3, "disagree": 0}, "mean_difference": -6.3, "mean_absolute_difference_as_percent_of_the_mean_size": 6.2, "mean_absolute_difference_in_changes_between_members_as_percent_of_their_mean_size": 14.9}}}, {"quantity": "the polarisation that reverses by the layered hexagonal structure, in μC/cm²", "methods_and_checks": ["DFT, from structures that the learned potential PET-MAD proposed. Each semilocal functional has its own relaxations, and any other method is a single point on those of r²SCAN+rVV10. A film is a bulk cell, strained from its own composition's stress-free wurtzite phase. The nearest checks against measurements follow, for r²SCAN+rVV10. The polarisation, against the remanent one of AlScN, AlBN, AlYN, AlGdN, GaScN and ZnMgO films: 7% off on 15 values (mark 10%); the changes are 37% off; 6 of 6 go the right way. This met our marks."], "members": [{"member": "Mg", "r²SCAN+rVV10": 134.5, "r²SCAN": 133.9, "PBEsol": 134.0, "LDA": 136.7}, {"member": "Ca", "r²SCAN+rVV10": 127.4, "r²SCAN": 126.7, "PBEsol": 127.0, "LDA": 129.6}, {"member": "Zn", "r²SCAN+rVV10": 137.2, "r²SCAN": 136.5, "PBEsol": 136.9, "LDA": 139.7}], "agreement": {"margin": 0.3, "all methods": {"on_each_member's_sign": {"agree": 3, "disagree": 0}, "on_each_pair's_order": {"agree": 3, "disagree": 0}}, "r²SCAN against r²SCAN+rVV10": {"on_each_member's_sign": {"agree": 3, "disagree": 0}, "on_each_pair's_order": {"agree": 3, "disagree": 0}, "mean_difference": -0.667, "mean_absolute_difference_as_percent_of_the_mean_size": 0.5, "mean_absolute_difference_in_changes_between_members_as_percent_of_their_mean_size": 1.0}, "PBEsol against r²SCAN+rVV10": {"on_each_member's_sign": {"agree": 3, "disagree": 0}, "on_each_pair's_order": {"agree": 3, "disagree": 0}, "mean_difference": -0.4, "mean_absolute_difference_as_percent_of_the_mean_size": 0.3, "mean_absolute_difference_in_changes_between_members_as_percent_of_their_mean_size": 2.0}, "LDA against r²SCAN+rVV10": {"on_each_member's_sign": {"agree": 3, "disagree": 0}, "on_each_pair's_order": {"agree": 3, "disagree": 0}, "mean_difference": 2.3, "mean_absolute_difference_as_percent_of_the_mean_size": 1.7, "mean_absolute_difference_in_changes_between_members_as_percent_of_their_mean_size": 3.1}}}]}